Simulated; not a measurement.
{"formula": "AgAsF6", "space_group": "Fm-3m", "property": "band gap", "method": {"name": "HSE06, without phonons or spin–orbit coupling, but for the values that name the coupling", "program": "dft"}, "caution": "The crystal's structure or ground state is in some doubt; see the notes after the results.", "values": {"band_gap_eV": 4.07, "gap_type": "direct", "valence_top_at": "Γ", "conduction_bottom_at": "Γ", "least_direct_gap_eV": 4.07, "band_gap_with_spin_orbit_eV": 3.98}, "structure": {"cell": {"a": 8.34}, "sites": [["Ag", "4a", 0, 0, 0], ["As", "4b", 0.5, 0.5, 0.5], ["F", "24e", 0.291, 0, 0]], "relaxed_in": "r²SCAN", "starting_structure": "a calculated one from the Materials Project"}, "ground_state": {"method": "r²SCAN", "program": "dft", "energy_above_hull_meV_per_atom": 25, "band_gap_eV": 2.6, "magnetic_order": "none"}, "notes_on_the_results": {"notes": ["The valence bands are as high at X, to within 0.01 eV.", "The gap with spin–orbit coupling is HSE06's, less the 0.09 eV that the coupling takes from the gap in r²SCAN on this structure.", "The remaining notes are on the crystal's structure and ground state.", "The crystal lies 25 meV per atom above another structure of this formula, one from Alexandria in space group R-3."], "on_the_method": {"known_error": "In our tests on ten ionic halides to which it gave 4 to 6 eV, HSE06 was 1.1 to 2.6 eV narrower than the measured band gap."}}, "run_times": {"this_property": ["HSE06 single point (8 atoms, 4×4×4 k-mesh): 8 s on 16 vCPUs (AMD EPYC).", "r²SCAN+SOC single point with band energies (8 atoms, 4×4×4 k-mesh, with a search for the band edges over many further k-points): 6 s on 16 vCPUs (AMD EPYC).", "Together these used 3.7 vCPU-minutes.", "Of these, the runs added for a study of the band edges with spin–orbit coupling (methods run: r²SCAN+SOC) used 96 vCPU-seconds.", "A calculation may also rest on runs that weren't added for it."]}}